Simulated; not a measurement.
{"formula": "C11H10ClN3O", "space_group": "P-1", "property": "band gap", "method": {"name": "HSE06, without phonons or spin–orbit coupling, but for the values that name the coupling", "program": "dft", "known_error": "In our tests on crystals of molecules or rare-gas atoms, HSE06's gap was 2 to 4.6 eV narrower than our G₀W₀'s and 3.8 narrower than one measured band gap, though 0.3 above one edge of absorption."}, "notes": ["HSE06's band edges were sought on its k-mesh, at points where the ground state's bands lie at or near their edges, and where its own levels pointed to a narrower gap. So a place that symmetry doesn't fix is usually taken from those bands, and is only rough.", "Coordinates of k are in the reciprocal axes of the conventional cell."], "structure": {"cell": {"a": 5.359, "b": 6.518, "c": 14.823, "alpha": 85.07, "beta": 79.57, "gamma": 89.37}, "sites": [["C", "2i", -0.0053, 0.125, 0.3429], ["C", "2i", 0.1534, 0.7014, 0.6689], ["C", "2i", 0.1766, 0.0854, 0.4052], ["C", "2i", 0.2103, 0.5208, 0.615], ["C", "2i", 0.2757, 0.4387, 0.1123], ["C", "2i", 0.324, 0.8889, 0.3977], ["C", "2i", 0.3402, 0.3956, 0.8111], ["C", "2i", 0.337, 0.647, 0.0966], ["C", "2i", 0.4016, 0.6038, 0.7942], ["C", "2i", 0.408, 0.3128, 0.1673], ["C", "2i", 0.4725, 0.2693, 0.8659], ["H", "2i", 0.1046, 0.3839, 0.6483], ["H", "2i", 0.1292, 0.3752, 0.0811], ["H", "2i", 0.1593, 0.553, 0.5476], ["H", "2i", 0.1861, 0.3308, 0.7845], ["H", "2i", 0.1931, 0.7581, 0.4136], ["H", "2i", 0.3644, 0.1502, 0.1797], ["H", "2i", 0.412, 0.4842, 0.6068], ["H", "2i", 0.4226, 0.8788, 0.3269], ["H", "2i", 0.4207, 0.1086, 0.8807], ["H", "2i", 0.4593, 0.8801, 0.4446], ["O", "2i", 0.2104, 0.2118, 0.4585], ["N", "2i", 0.0304, 0.0041, 0.7227], ["N", "2i", 0.1785, 0.9222, 0.7752], ["N", "2i", 0.2558, 0.7362, 0.7432], ["Cl", "2i", 0.177, 0.8068, 0.0269]], "relaxed_in": "r²SCAN+rVV10", "starting_structure": "a measured one from the Crystallography Open Database"}, "values": {"band_gap_eV": 4.37, "gap_type": "indirect, but nearly direct", "valence_top_at": "zone-boundary point k = (0.5, 0.5, 0.5)", "conduction_bottom_at": "zone-boundary point k = (0.5, 0, 0.5)", "least_direct_gap_eV": 4.38, "least_direct_gap_at": "near k = (0.4, −0.17, 0.22)", "band_gap_with_spin_orbit_eV": 4.37}, "ground_state": {"method": "r²SCAN+rVV10", "program": "dft", "energy_above_hull_meV_per_atom": 303, "band_gap_eV": 3.54, "magnetic_order": "none"}, "notes_on_the_results": {"notes": ["Spin–orbit coupling doesn't change the gap in r²SCAN on this structure, and so is taken not to change HSE06's.", "The remaining notes are on the crystal's structure and ground state.", "Its volume ends 6% smaller than in the measured structure from which it began. The calculation leaves out thermal and zero-point expansion."]}, "run_times": {"this_property": ["HSE06 single point with band energies (52 atoms, 12 k-points, bands at 7 k-points): 30 s on 16 vCPUs (AMD EPYC).", "r²SCAN single point, 2 runs (52 atoms): 5 s (24 k-points) and 16 s (80 k-points) on 16 vCPUs (AMD EPYC).", "r²SCAN single point with band energies, 2 runs (52 atoms, 24 k-points): 8 s (bands at 16 k-points) and 19 s (bands at 68 k-points) on 16 vCPUs (AMD EPYC).", "r²SCAN+SOC single point with band energies (52 atoms, 24 k-points, with a search for the band edges over many further k-points): 17 s on 16 vCPUs (AMD EPYC).", "Together these used 25 vCPU-minutes.", "Of these, the runs added for a study of the band edges with spin–orbit coupling (methods run: r²SCAN, r²SCAN+SOC) used 17 vCPU-minutes.", "A calculation may also rest on runs that weren't added for it."]}}